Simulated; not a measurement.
{"formula": "K3Cu2O4", "space_group": "Cmcm", "property": "altermagnetism and spin splitting", "method": {"name": "r²SCAN", "program": "dft", "known_error": "Its classing of a given order agreed with a second analysis for all 137 antiferromagnets in our tests, so it is as sure as the calculated order and structure."}, "notes": ["The remaining notes are on the crystal's structure and ground state.", "r²SCAN can choose the wrong magnetic order, or give one to a crystal that really has none."], "caution": "The crystal's structure or ground state is in some doubt; see the notes after the results.", "structure": {"cell": {"a": 6.084, "b": 8.984, "c": 10.823}, "sites": [["K", "4c", 0, 0.304, 0.25], ["K", "8f", 0, 0.3474, 0.5678], ["Cu", "4a", 0, 0, 0], ["Cu", "4c", 0, 0.9361, 0.25], ["O", "16h", 0.2047, 0.0641, 0.6128]], "relaxed_in": "r²SCAN", "starting_structure": "a calculated one from the Materials Project"}, "values": {"is_altermagnet": false, "largest_spin_moment_within_a_sphere_μB": 0.59}, "ground_state": {"method": "r²SCAN", "program": "dft", "energy_above_hull_meV_per_atom": 0, "magnetic_order": "antiferromagnetic"}, "notes_on_the_results": {"notes": ["In the calculated order, spins are opposed in half of the Cu2–Cu2 pairs at 5.43 Å and in all at 5.53 Å. An element's sites are numbered as they come in the structure. The real crystal's pattern can be another.", "It isn't an altermagnet, since a translation takes one spin's atoms to the other's, which makes the two spins' bands the same at every k-point. None of the orders that were searched is one.", "The remaining notes are on the crystal's structure and ground state.", "Without a U, the gap in r²SCAN of a compound with moments on an open d shell can be several times too narrow."]}}